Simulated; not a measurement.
{"formula": "ScAuSn", "space_group": "F-43m", "property": "piezoelectric response", "method": {"name": "r²SCAN, from the Berry phases and stresses of strained cells, the Born charges and the vibrations at Γ, at 0 K", "program": "dft", "known_error": "In our tests of r²SCAN on three crystals like wurtzite, d₃₃ was 2 to 20% from the measured one, and a soft crystal's coefficients, or those whose electrons' and atoms' parts largely cancel, can be much further off."}, "notes": ["The coefficients are the independent ones of one domain, in Voigt's notation, with x along a and y in the plane of a and b. e is for a held strain, and d for a free crystal.", "The remaining notes are on the crystal's structure and ground state.", "In an intermetallic compound, boride, carbide or silicide of a transition metal, the gap in r²SCAN can be too wide as well as too narrow.", "With spin–orbit coupling a gap in r²SCAN is usually too narrow, so it needn't be nearer the real one than the gap without."], "caution": "Some of these results are doubtful; see the notes after them.", "structure": {"cell": {"a": 6.464}, "sites": [["Sc", "4a", 0, 0, 0], ["Au", "4c", 0.25, 0.25, 0.25], ["Sn", "4b", 0.5, 0.5, 0.5]], "relaxed_in": "r²SCAN", "starting_structure": "a measured one from the Crystallography Open Database"}, "values": {"largest_longitudinal_e_C_per_m2": 0.27, "largest_longitudinal_d_pC_per_N": 2.2, "largest_shear_d_pC_per_N": 3.8, "size_of_hydrostatic_d_pC_per_N": 0.0, "largest_longitudinal_g_mV_m_per_N": 12.3, "largest_thickness_coupling_k2_percent": 0.2, "largest_shear_thickness_coupling_k2_percent": 0.5, "largest_clamped_film_e31f_C_per_m2": 0.23, "largest_harvesting_figure_GPa": 0.3, "e_C_per_m2": {"e14": 0.23}, "d_pC_per_N": {"d14": 3.8}, "elastic_constants_GPa": {"C11": 152, "C12": 75.8, "C44": 62.5}}, "ground_state": {"method": "r²SCAN", "program": "dft", "energy_above_hull_meV_per_atom": 0, "magnetic_order": "none"}, "notes_on_the_results": {"notes": ["The longitudinal e is largest in size along [111], at +0.27 C/m². Of that, +0.11 comes from the electrons with the atoms held, and +0.16 from the atoms' shifts, to which the vibration at 207 cm⁻¹ (87% Sc, by kinetic energy) gives +0.36.", "A plate's most nearly longitudinal thickness vibration has a coupling k² of up to 0.2%, with the plate's normal along [111]. Along it, the static permittivity with the cell held is 19.9, and the stiffness against stretching is 184 GPa. A shear thickness vibration's k² is up to 0.5%, with the normal along [110]. Its motion is along (x, y, z) = (0.00, 0.00, 1.00), with an e of 0.23 C/m² in size and a stiffness at zero field of 62.5 GPa. The static permittivity along that normal is 19.9.", "In a film that its substrate holds in the plane, the transverse coefficient e₃₁,f, which is the charge on its faces for a stretch in the plane, is up to 0.23 C/m² in size, with the film's normal along [001]. With that normal, e₃₁,f is −0.23 C/m² for a stretch along (x, y, z) = (0.71, −0.71, 0.00), against +0.23 for one across that. Of the −0.23, −0.09 comes from the electrons with the atoms held, and −0.14 from the atoms' shifts, to which the vibration at 207 cm⁻¹ (87% Sc, by kinetic energy) gives −0.32. The harvesting figure e₃₁,f²/ε is up to 0.3 GPa, with the normal along [001], where the film's relative permittivity is 19.9.", "In size, the largest longitudinal d is 2.2 pC/N, along [111]. The largest voltage coefficient g of a plate with electrodes on its faces, which is d over the free crystal's permittivity, both along its normal, is 12.3 mV m/N, along [111]. The largest shear coefficient of any cut is 3.8 pC/N in size, with the field along [001], and the shear in the plane normal to the field. The crystal isn't polar, so an equal pressure on all sides gives no polarisation.", "Spin–orbit coupling more than halves the gap in r²SCAN, so these values, which leave it out, may be far off."]}, "run_times": {"this_property": ["r²SCAN DFPT Γ-point phonons, permittivity and Born charges with their ground state (3 atoms, 7×7×7 k-mesh, 7×7×7 k-mesh for the density and further k-points of its own for the field's response): 19 s on 4 vCPUs (AMD EPYC).", "r²SCAN single point with Berry-phase polarisation, 3 runs (3 atoms, 8×8×8 k-mesh): 7 to 15 s each on 4 vCPUs (AMD EPYC), summing to 36 s.", "Together these used 3.7 vCPU-minutes."]}}